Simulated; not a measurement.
{"material": "amorphous As₂₆Se₄₁Te₃₃", "nominal_atomic_percent": {"As": 26.0, "Se": 41.0, "Te": 33.0}, "how_its_cells_were_made": "A learned potential (a NEP) cooled 6 melts of about 100 atoms (starting temperature 1200 K) at 0.7 K/ps, under 0.3 GPa, and another, PET-MAD, annealed them. VASP, in r²SCAN+rVV10 without spin, then relaxed each glass's atoms and volume at 0 K. The melts were cooled under a load, which was chosen to bring six trial glasses near their measured densities. So fast a quench leaves more disorder than a real glass has, and the composition may really crystallise or unmix.", "cell": "Number 2 of 5. One cell's values scatter about the glass's.", "atoms_in_the_cell": {"As": 26, "Se": 41, "Te": 33}, "structure": {"method": "A learned potential's quench, last relaxed in r²SCAN+rVV10 by our DFT code.", "cubic_cell_side_angstrom": 14.785, "positions_angstrom": {"As": [[14.41, 3.96, 13.98], [5.4, 13.73, 13.79], [10.06, 3.96, 8.61], [6.76, 1.76, 0.87], [10.54, 7.53, 0.92], [5.56, 8.73, 4.89], [13.53, 1.68, 9.16], [12.74, 9.21, 11.99], [6.73, 0.39, 6.86], [8.42, 6.97, 4.04], [4.15, 0.04, 2.26], [3.88, 5.34, 7.03], [4.73, 9.04, 12.53], [2.15, 6.29, 3.65], [10.68, 10.77, 6.39], [7.44, 12.46, 11.13], [2.43, 13.99, 11.52], [4.67, 13.58, 5.12], [9.43, 0.3, 8.18], [3.74, 10.99, 8.63], [8.82, 4.43, 2.33], [14.69, 5.57, 4.48], [7.32, 6.08, 7.29], [0.11, 0.46, 13.67], [4.02, 4.37, 13.29], [10.79, 11.06, 0.04]], "Se": [[8.87, 0.46, 12.73], [9.01, 9.41, 0.52], [9.03, 5.37, 5.78], [8.48, 2.26, 9.25], [5.2, 10.95, 4.06], [0.02, 8.44, 12.92], [6.32, 10.66, 10.04], [0.36, 3.27, 3.93], [10.68, 7.32, 3.31], [6.1, 12.76, 6.86], [12.79, 2.48, 7.14], [2.52, 3.66, 8.14], [2.27, 13.4, 1.81], [11.67, 8.57, 6.36], [10.42, 11.67, 12.47], [0.87, 2.28, 0.35], [0.32, 5.38, 6.86], [5.61, 5.41, 11.67], [4.22, 5.8, 0.42], [9.11, 5.7, 0.21], [3.31, 12.57, 13.18], [7.93, 0.61, 4.86], [8.58, 5.74, 9.34], [2.3, 9.97, 10.25], [4.45, 0.99, 6.08], [5.62, 7.87, 2.6], [7.97, 8.95, 5.34], [13.75, 13.79, 0.47], [13.07, 1.49, 12.61], [2.19, 12.85, 5.32], [6.5, 3.83, 2.04], [3.71, 4.8, 4.69], [5.94, 4.08, 7.3], [9.86, 2.36, 1.85], [12.98, 5.16, 11.18], [6.02, 14.36, 10.58], [5.59, 13.12, 1.33], [6.85, 11.87, 13.42], [9.75, 12.95, 1.0], [13.36, 9.16, 9.64], [4.33, 1.68, 0.45]], "Te": [[11.43, 0.08, 9.94], [0.17, 14.6, 2.73], [11.27, 7.82, 8.78], [3.89, 13.68, 9.27], [3.01, 7.93, 14.44], [12.15, 4.13, 1.21], [12.81, 12.29, 6.63], [11.21, 7.04, 11.96], [7.63, 2.61, 13.32], [12.84, 11.96, 3.25], [0.32, 10.56, 14.35], [1.72, 4.96, 12.14], [1.38, 0.51, 5.51], [10.28, 11.15, 3.85], [2.17, 2.14, 11.61], [2.11, 8.55, 4.91], [0.99, 7.8, 7.4], [0.11, 12.86, 10.83], [10.32, 1.34, 5.94], [11.0, 14.7, 14.19], [12.1, 12.18, 9.35], [14.41, 5.85, 1.02], [9.1, 9.41, 12.05], [1.42, 11.33, 7.4], [3.75, 7.81, 10.45], [3.89, 9.71, 1.97], [0.44, 14.43, 8.5], [11.02, 3.56, 11.04], [8.67, 9.53, 9.29], [4.24, 2.73, 9.87], [12.72, 2.55, 3.46], [14.64, 10.01, 2.27], [6.65, 7.32, 13.02]]}}, "density": {"method": "The volume that VASP's r²SCAN+rVV10 gave after the learned potential's quench.", "known_error": "It was about 4% under the measured density in 32 chalcogenide glasses and films.", "g_per_cm3": 4.83}, "thermal_conductivity": {"method": "Calculated by the harmonic theory of Allen and Feldman, in r²SCAN+rVV10 without spin, by our plane-wave PAW DFT code. That relaxed the cell's atoms again at its volume, to 0.003 eV/Å, and found its force constants by perturbation theory, at 300 eV and Γ. They were interpolated to 4×4×4 wavevectors, with the long-ranged forces of the Born charges. A mode's diffusivity sums its couplings to the others by the heat flux, and we gave that sum's delta function a Gaussian's standard deviation of 0.31 meV, which is four spacings of the lower half of the modes. The modes have Bose–Einstein statistics, and the structure is frozen at every temperature. Anharmonicity, the long free paths of sound waves, any electrons' heat and a film's interfaces are left out.", "known_error": "It usually reads low, and it failed its check on changes. For about 35 chalcogenide glasses and films at room temperature, it gave a median of about 0.75 of the measured value, and 0.6 to 1.15 for eight in ten. Most bulk selenides read about 0.7, as did Ge₂Sb₂Te₅, the best-measured film, while one laboratory's films and two Te-rich glasses mostly read high. It followed the changes among bulk Ge–Ga–Se glasses, but among like tellurides it did worse than assuming none. Other temperatures are unchecked, and many such glasses soften or crystallise below 600 K.", "at_300_k_w_per_m_k": 0.137, "along_x_y_and_z_at_300_k_w_per_m_k": [0.148, 0.13, 0.135], "by_temperature_w_per_m_k": {"100 K": 0.128, "150 K": 0.134, "200 K": 0.136, "250 K": 0.137, "300 K": 0.137, "400 K": 0.138, "500 K": 0.138, "600 K": 0.138}}, "dielectric_response": {"method": "Perturbation theory in r²SCAN+rVV10 by our DFT code, on one shifted k-point, with the ions' part from the harmonic modes at Γ. One soft mode can dominate that part in a cell.", "known_error": "These weren't checked against measurements, and defect levels in a quenched cell's gap can inflate them. In 99 chalcogenide cells the electronic constant was a median 6% above that of a method in VASP, and the static one 9%. In this cell, the program warned that the k-points may be too few for this response.", "electronic_dielectric_constant": 12.3, "static_dielectric_constant": 29.4, "mean_born_charges_e": {"As": 1.67, "Se": -1.37, "Te": 0.39}}, "notes_on_the_results": {"remarks": ["One melt gave no relaxation. The relaxation stalled."]}, "run_times": ["r²SCAN+rVV10 relaxation, perturbation theory with a field and Allen–Feldman sums in our DFT code (100 atoms): 2,835 s on 16 vCPUs (AMD EPYC)."]}